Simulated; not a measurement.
{"formula": "AlVTe2O8", "space_group": "P2_1/c", "property": "relaxed structure and ground state", "method": {"name": "PBEsol", "program": "dft", "in_general": "The crystal is relaxed with density functional theory in a plane-wave PAW code, using PBEsol, a GGA functional, with spin. DFT starts from a learned potential's guess (PET-MAD or PET-OMat) where that lies near the starting structure, and from the starting structure too where the guess goes far. A few collinear magnetic orders are tried wherever a moment survives, and the relaxation keeps the starting symmetry unless such an order lowers it. All this is at 0 K, for perfectly ordered crystals, without zero-point energy, spin–orbit coupling, a Hubbard U or long-range dispersion forces."}, "values": {"volume_Å3_per_atom": 12.73, "density_g_per_cm3": 5.01, "formation_energy_eV_per_atom": -1.871, "band_gap_eV": 2.58, "least_direct_gap_eV": 2.6, "magnetic_order": "none"}, "structure": {"cell": {"a": 7.844, "b": 4.829, "c": 17.529, "beta": 113.02}, "sites": [["Al", "4e", 0.0111, 0.2418, 0.1757], ["V", "4e", 0.2773, 0.2243, 0.4279], ["Te", "4e", 0.2051, 0.6685, 0.0676], ["Te", "4e", 0.3351, 0.7444, 0.7797], ["O", "4e", 0.0314, 0.0869, 0.5782], ["O", "4e", 0.1003, 0.0485, 0.9025], ["O", "4e", 0.1002, 0.5574, 0.2512], ["O", "4e", 0.2211, 0.5691, 0.8613], ["O", "4e", 0.2328, 0.0625, 0.211], ["O", "4e", 0.3372, 0.1084, 0.5326], ["O", "4e", 0.3761, 0.5943, 0.1799], ["O", "4e", 0.4518, 0.1247, 0.9172]], "relaxed_in": "PBEsol", "starting_structure": "a measured one from the Crystallography Open Database", "before_relaxation": {"space_group": "P2_1/c", "cell": {"a": 7.935, "b": 4.841, "c": 17.697, "beta": 112.86}, "sites": [["Al", "4e", 0.0121, 0.2488, 0.1756], ["V", "4e", 0.2713, 0.2241, 0.4285], ["Te", "4e", 0.2065, 0.6642, 0.0697], ["Te", "4e", 0.3295, 0.7344, 0.7791], ["O", "4e", 0.0339, 0.0806, 0.5798], ["O", "4e", 0.0967, 0.0465, 0.9007], ["O", "4e", 0.0995, 0.5707, 0.2507], ["O", "4e", 0.2224, 0.5689, 0.8616], ["O", "4e", 0.2324, 0.0759, 0.2144], ["O", "4e", 0.3317, 0.1088, 0.534], ["O", "4e", 0.3723, 0.6117, 0.1797], ["O", "4e", 0.4444, 0.1263, 0.9202]]}}, "measured": ["Measured at 298 K: a = 7.935 Å, b = 4.841 Å, c = 17.697 Å and β = 112.86° (Bae et al., Inorganic Chemistry, 2016; COD 4344686). The relaxed volume is 2.4% smaller. In the measured cell, the relaxed fractional coordinates put every atom within 0.10 Å of its measured place."], "notes_on_the_results": {"notes": ["Relaxed AlVTe₂O₈: space group P2_1/c, 48 atoms in the primitive cell, 12.73 Å³ per atom, 5.01 g/cm³", "Neighbours: Al has 6 O at 1.82 to 2.02 Å [AlO₆ octahedron, uneven bonds, angles 80 to 100°]. V has 4 O at 1.62 to 1.80 Å [VO₄ tetrahedron, uneven bonds]. Te1 has 3 O (1 at 1.90 and 2 at 1.93 Å) [TeO₃ trigonal pyramid]. Te2 has 4 O at 1.88 to 2.14 Å. O1 and O5 have 1 Te at 1.88 to 1.90 Å and 1 Al at 1.82 to 1.96 Å (Te–O–Al 132 to 135°). O2 has 1 V at 1.69 Å and 1 Al at 1.92 Å (V–O–Al 140°). O3 has 2 Al at 1.96 and 2.02 Å and 1 Te at 1.96 Å. O4 has 1 V at 1.78 Å, 1 Al at 1.91 Å and 1 Te at 2.14 Å. O6 has 1 V at 1.80 Å and 1 Te at 1.93 Å (V–O–Te 126°). O7 has 2 Te at 1.93 and 2.05 Å (121° apart). O8 has 1 V at 1.62 Å. The shortest Al–V distance is 3.26 Å and Al–Al 3.61 Å.", "The strongest bonds, judged by their lengths, form layers, and the shortest contact between those is Te–O at 2.66 Å.", "Formation energy: −1.871 eV per atom, from fcc Al (space group Fm-3m), bcc V (space group Im-3m), trigonal Te (space group P3_121) and O₂ molecules.", "Magnetism: no moments survive from a start with parallel spins.", "Band gap (PBEsol): 2.58 eV, indirect, from a point near k = (0, 0.29, 0) to the zone-boundary point k = (0.5, 0, 0). The least direct gap is 2.60 eV, at a point near k = (0.44, 0, −0.52). Here k is in the reciprocal axes of the conventional cell."]}, "run_times": {"this_calculation": ["The learned potential PET-OMat, first guess at the structure, which DFT may not use (48 atoms): 19 s on 4 vCPUs (AMD EPYC).", "PBEsol single point (48 atoms, 16 k-points, spin-polarised): 17 s on 16 vCPUs (AMD EPYC).", "PBEsol relaxation, 2 runs (48 atoms): 19 s (70 k-points, 2 steps) and 36 s (16 k-points, 10 steps) on 16 vCPUs.", "PBEsol single point with band energies, 3 runs (48 atoms, 18 k-points): from 14 s (bands at 41 k-points) to 41 s (bands at 53 k-points) on 16 vCPUs, summing to 94 s.", "Together these used 46 vCPU-minutes."]}}